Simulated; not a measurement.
{"formula": "KZnBP2O8", "space_group": "C2/c", "property": "orbital make-up of the electronic states", "method": {"name": "r²SCAN, with Löwdin's projections of the states", "program": "our DFT code", "known_error": "In our tests on 61 crystals, our DFT code and VASP agreed within 0.05 eV on a centre and 1 point on a share nine times in ten, but another choice of orbitals often changes a share by 10 to 60% of itself, and typically moves a centre by 0.1 eV, or by 0.3 for an early metal's d and 0.7 for a metal's p."}, "notes": ["Our DFT code projects the states on free atoms' orbitals, made orthogonal by Löwdin's method, and our own script averages over energy, so counts and shares are approximate.", "A shell's centre is the mean energy of the middle 80% of its filled states, over all its element's atoms, and its marks are the means around their 10% and 90% points. Its count includes its share of the bonds, so a formally empty shell has one too.", "What a shell has below the lowest energy that is counted, as in the 2s bands of N, O and F, is left out, so its count can be short.", "In our tests against measurement (in arXiv:1505.05245 and arXiv:2007.11150), r²SCAN put the d states of Zn and Cd 1.6 to 3.2 eV too high.", "Energies are from the valence-band top, and states are counted down to −12 eV, or −17 for K 3p and Zn 3d. A shell may have gaps between its marks, so its centre is a mean and needn't be a level. Weight in a distant band can pull a mark far out, and the centre too.", "The shares of the highest filled and the lowest empty state are means over any states that are degenerate with them. Those within 0.3 eV can differ, since a flatter band nearby can outweigh that state.", "The remaining notes are on the crystal's structure and ground state.", "The gap in r²SCAN is typically 20 to 30% too narrow, by our tests."], "caution": "Some of these results are doubtful; see the notes after them.", "values": {"filled_shells": {"K 3p": {"electrons_per_atom": 6.0, "centre_eV": -10.88, "lower_mark_eV": -11.0, "upper_mark_eV": -10.8}, "Zn 3d": {"electrons_per_atom": 9.9, "centre_eV": -3.62, "lower_mark_eV": -5.4, "upper_mark_eV": -1.4}, "B 2p": {"electrons_per_atom": 1.1, "centre_eV": -6.78, "lower_mark_eV": -9.1, "upper_mark_eV": -3.5}, "P 3p": {"electrons_per_atom": 1.1, "centre_eV": -5.32, "lower_mark_eV": -8.2, "upper_mark_eV": -2.3}, "O 2p": {"electrons_per_atom": 5.1, "centre_eV": -2.92, "lower_mark_eV": -7.3, "upper_mark_eV": -0.4}}, "shares_within_0.3_eV_of_the_valence_band_top_percent": {"O 2p": 90, "Zn 3d": 8, "the rest": 1}, "shares_within_0.3_eV_of_the_conduction_band_bottom_percent": {"O 2p": 6, "P 3p": 1, "the rest": 93}, "shares_of_the_highest_filled_state_percent": {"O 2p": 92, "Zn 3d": 6, "the rest": 1}, "shares_of_the_lowest_empty_state_percent": {"O 2p": 4, "P 3p": 1, "the rest": 95}}, "structure": {"cell": {"a": 12.571, "b": 12.775, "c": 8.442, "beta": 91.24}, "sites": [["K", "4e", 0, 0.0332, 0.25], ["K", "4e", 0, 0.4035, 0.25], ["Zn", "8f", 0.1251, 0.1885, 0.5627], ["B", "8f", 0.1841, 0.3903, 0.9256], ["P", "8f", 0.1298, 0.1802, 0.9394], ["P", "8f", 0.1913, 0.418, 0.5918], ["O", "8f", 0.0194, 0.135, 0.9631], ["O", "8f", 0.1246, 0.2987, 0.9819], ["O", "8f", 0.1356, 0.332, 0.4957], ["O", "8f", 0.1483, 0.4752, 0.0294], ["O", "8f", 0.1501, 0.4171, 0.7637], ["O", "8f", 0.1737, 0.1618, 0.7766], ["O", "8f", 0.1886, 0.0902, 0.4151], ["O", "8f", 0.2015, 0.1257, 0.0677]], "relaxed_in": "r²SCAN", "starting_structure": "a measured one from the Crystallography Open Database"}, "ground_state": {"method": "r²SCAN", "program": "our DFT code", "energy_above_hull_meV_per_atom": 0, "magnetic_order": "none"}, "notes_on_the_results": {"notes": ["The highest energy at which K 3p holds most of the states is −10.70 eV, with no empty range between that and the next filled states.", "The rest of the states lies in shells that aren't named, such as most elements' outer s, or in no orbital, as between the atoms. At the conduction-band bottom it is so large that the named shells are a poor description. Most metals' empty p shells aren't projected on, so their neighbours' counts and shares take in part of that weight."]}, "run_times": {"this_property": ["Our DFT code, r²SCAN single point with density of states (52 atoms, 3×3×3 k-mesh, 7×7×7 k-mesh for the density of states): 2.2 min on 16 vCPUs (AMD EPYC)."]}}